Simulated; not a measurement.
{"formula": "CaMoO4", "space_group": "I4_1/a", "property": "relaxed structure and ground state", "method": {"name": "r²SCAN", "program": "ABINIT 10.8.3", "in_general": "The crystal is relaxed with density functional theory in ABINIT, a plane-wave PAW code, using r²SCAN, a meta-GGA functional, with spin. DFT starts from a learned potential's guess (PET-MAD or PET-OMat) where that lies near the starting structure, and from the starting structure too where the guess goes far. A few collinear magnetic orders are tried wherever a moment survives, and the relaxation keeps the starting symmetry unless such an order lowers it. All this is at 0 K, for perfectly ordered crystals, without zero-point energy, spin–orbit coupling, a Hubbard U or long-range dispersion forces. ABINIT's PAW files are the JTH set, which was made with PBE.", "caveats": ["With this program's PAW files, the formation energies of some oxides, nitrides and fluorides lay 0.04 to 0.07 eV per atom from another program's in tests."]}, "structure": {"origin_choice": 2, "cell": {"a": 5.227, "c": 11.38}, "sites": [["Ca", "4a", 0, 0.25, 0.125], ["Mo", "4b", 0, 0.25, 0.625], ["O", "16f", 0.1506, 0.0075, 0.7099]], "relaxed_in": "r²SCAN", "starting_structure": "a measured one from the Crystallography Open Database", "before_relaxation": {"space_group": "I4_1/a", "origin_choice": 2, "cell": {"a": 5.224, "c": 11.428}, "sites": [["Ca", "4a", 0, 0.25, 0.125], ["Mo", "4b", 0, 0.25, 0.625], ["O", "16f", 0.1481, 0.0066, 0.7094]]}}, "values": {"volume_Å3_per_atom": 12.96, "density_g_per_cm3": 4.27, "formation_energy_eV_per_atom": -2.746, "band_gap_eV": 3.79, "least_direct_gap_eV": 3.79, "magnetic_order": "none"}, "measured": ["Measured at 298 K: a = 5.224 Å and c = 11.428 Å (Murai et al., Journal of Mineralogical and Petrological Sciences, 2023; COD 1570754). The relaxed volume is 0.3% smaller. In the measured cell, the relaxed fractional coordinates put every atom within 0.02 Å of its measured place."], "notes_on_the_results": {"notes": ["Relaxed CaMoO₄: space group I4_1/a, 12 atoms in the primitive cell, 12.96 Å³ per atom, 4.27 g/cm³", "Neighbours: Ca has 8 O (4 at 2.44 and 4 at 2.47 Å) [CaO₈ triangular dodecahedron]. Mo has 4 O at 1.78 Å [MoO₄ tetrahedron, angles 107 to 114°]. O has 1 Mo at 1.78 Å and 2 Ca at 2.44 and 2.47 Å. The shortest Ca–Mo distance is 3.70 Å, Ca–Ca 3.86 Å and Mo–Mo 3.86 Å.", "Formation energy: −2.746 eV per atom, from fcc Ca (space group Fm-3m), bcc Mo (space group Im-3m) and O₂ molecules.", "Magnetism: no moments survive from a start with parallel spins.", "Band gap (r²SCAN): 3.79 eV, direct, at Γ."]}, "run_times": {"this_calculation": ["ABINIT, r²SCAN single point, 2 runs (12 atoms): 2.5 min (32 k-points, spin-polarised, light settings) and 2.6 min (128 k-points) on 16 vCPUs (AMD EPYC).", "The learned potential PET-OMat, finite-difference Hessian to precondition DFT's relaxation (12 atoms): 9 s on 4 vCPUs (AMD EPYC).", "ABINIT, r²SCAN relaxation (12 atoms, 32 k-points, 2 steps): 2.6 min on 16 vCPUs (AMD EPYC).", "ABINIT, r²SCAN single point with band energies (12 atoms, 75 k-points, bands at 83 k-points): 3.8 min on 16 vCPUs (AMD EPYC).", "Together these used 3.1 vCPU-hours."]}}